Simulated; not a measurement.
{"formula": "La5C2Br9", "space_group": "Pnma", "property": "effective masses", "method": {"name": "r²SCAN+rVV10 without spin–orbit coupling or phonons, as the bare bands' conductivity masses, averaged over each edge's carriers at 300 K", "program": "The DFT code and BoltzTraP2 26.3.1"}, "notes": ["A carrier's mass is the harmonic mean over directions.", "The distance to the next band is the least at one k-point, among the states within 0.1 eV of the edge.", "Coordinates of k are in the reciprocal axes of the conventional cell.", "The remaining notes are on the crystal's structure and ground state.", "The gap of a halide in r²SCAN+rVV10 is typically 25 to 35% too narrow, by our tests."], "caution": "Some of these results are doubtful; see the notes after them.", "structure": {"cell": {"a": 11.305, "b": 9.923, "c": 16.468}, "sites": [["La", "4c", 0.0341, 0.25, 0.0656], ["La", "4c", 0.0716, 0.25, 0.8381], ["La", "4c", 0.3627, 0.25, 0.1531], ["La", "8d", 0.1879, 0.5471, 0.4507], ["C", "4c", 0.1803, 0.25, 0.9564], ["C", "4c", 0.2536, 0.25, 0.03], ["Br", "4c", 0.1082, 0.25, 0.4436], ["Br", "4c", 0.1242, 0.25, 0.2327], ["Br", "4c", 0.3404, 0.25, 0.7881], ["Br", "8d", 0.0701, 0.0376, 0.6153], ["Br", "8d", 0.1145, 0.5717, 0.0626], ["Br", "8d", 0.1368, 0.5545, 0.8242]], "relaxed_in": "r²SCAN+rVV10", "starting_structure": "a measured one from the Crystallography Open Database"}, "values": {"electron_mass_mₑ": 6.7, "electron_masses_by_direction_mₑ": {"along a": 4.0, "along c": 7.5, "along b": 17}, "electron_density_of_states_mass_mₑ": 9.3, "effective_density_of_conduction_states_at_300_K_per_cm3": 7.1e+20, "conduction_bottom_at": "zone-boundary point k = (0, 0.5, 0.5)", "distance_to_the_next_conduction_band_eV": 0.0, "hole_mass_mₑ": 2.6, "hole_masses_by_direction_mₑ": {"along c": 2.0, "along a": 2.4, "along b": 4.1}, "hole_density_of_states_mass_mₑ": 3.1, "effective_density_of_valence_states_at_300_K_per_cm3": 1.4e+20, "valence_top_at": "near k = (0, 0.33, 0)", "distance_to_the_next_valence_band_eV": 0.0}, "ground_state": {"method": "r²SCAN+rVV10", "program": "dft", "energy_above_hull_meV_per_atom": 0, "magnetic_order": "none"}, "notes_on_the_results": {"notes": ["The conduction band comes within 0.02 eV of its bottom at a point near k = (0, 0.33, 0) too.", "Two bands meet at the conduction bottom, to within 5 meV.", "HSE06 puts a band edge in another valley, so the masses may differ from these."], "on_the_method": {"known_error": "We have no test on bands as narrow as its electrons', whose masses depend strongly on the functional, and whose real carriers often hop as small polarons, while in our tests the holes' masses of nine semiconductors were 13% off HSE06's."}}, "run_times": {"this_property": ["r²SCAN+rVV10 single point with band energies, 7 runs (64 atoms, 8 k-points): from 29 s (bands at 2 k-points) to 11 min (bands at 320 k-points) on 16 vCPUs, summing to 32 min.", "BoltzTraP2, band interpolation and Boltzmann transport (64 atoms, 46 bands, 298 irreducible k-points): 8 s on 4 vCPUs (AMD EPYC).", "Together these used 8.7 vCPU-hours."]}}